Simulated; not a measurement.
{"material": "amorphous SiO₂/largely crystalline HfO₂ with an oxide layer of 75% Al and 25% B", "family": "dipole layers between amorphous silica and largely crystalline hafnia", "design": {"dopant": "Al", "codopant": "B", "share": 25}, "added_cations_1e14_per_cm2": {"Al": 5.44, "B": 1.81}, "method": "Learned potentials made this structure. NEP89 quenched the two films, and PET-MAD relaxed them, and then, with every mass set to 25 u, melted the middle of the stack at 5000 K, held it at 3200 K for 4.5 ps, cooled it to 1400 K in 9 ps and then to 100 K, and relaxed it. r²SCAN at 500 eV (PAW, Γ point, dipole correction) then relaxed it for up to 12 steps, towards 0.12 eV/Å. Atoms tagged 0 stayed where the potentials put them, and those tagged 2 moved as one body. The undoped stacks' and crystalline oxides' values were calculated beforehand in the DFT code, with the same PAW files. A threshold shift is the vacuum step of a blank, which is the same stack with a layer of HfO₂, less this stack's.", "check_against_measurements": "This method missed its check: for six elements, differences between mean shifts were 0.32 V off, where 0.25 was allowed and predicting no change gives 0.44. That supports a large change's direction, and not its size. The other quantities are unchecked. Measured with Al alone, in other stacks: +40 mV for each 10¹⁴/cm² (Suarez-Segovia et al., IEEE Electron Device Letters), and +0.12 V for 0.56 nm of its oxide (Zheng et al., IEEE Transactions on Electron Devices, 2022). No measured shift was compared for B.", "limits": "There is no silicon channel, gate metal or fixed charge, and the layer was put at the interface by hand. The potentials have no explicit long-range electrostatics. PET-MAD's energies favour large dipoles more than r²SCAN's do, so it probably exaggerates differences between layers. The slab's free faces can set its gap. The melt's height is fixed by an assumed volume for each oxide, which the added thickness mostly repeats.", "note": "This is one small glass. Its step scatters from glass to glass by 0.6 to 1.2 V, depending on the layer, so only the mean of many is a prediction. A state's shares are as the DFT code divides it among the atoms, and another division would give other shares.", "zero_of_the_shifts": "The blank only adds HfO₂ to HfO₂, which should shift nothing, yet its vacuum step lies 0.26 ± 0.05 V from that of the stack with no layer, for an unknown cause. So the zero of these shifts is unsure by about that much, and those from the blank were mostly more negative than the measured ones.", "threshold_shift_of_all_cells_V": {"mean": 0.13, "standard_error": 0.077, "cells": 128, "mean_from_the_stack_with_no_layer": 0.394}, "r2SCAN": {"vacuum_step_hafnia_less_silica_eV": -2.125, "slab_gap_eV": 3.831, "highest_filled_state_shares": {"O": 0.94, "Si": 0.0, "Hf": 0.02, "B": 0.02, "Al": 0.02}, "lowest_empty_state_shares": {"O": 0.4, "Si": 0.0, "Hf": 0.6, "B": 0.0, "Al": 0.0}, "threshold_shift_V": 0.122, "largest_force_left_eV_per_angstrom": 0.097, "dopants": {"Al": {"effective_coordination_number": 3.87, "oxygen_bond_angstrom": 1.773, "share_of_its_oxygens_on_Si": 0.52, "share_of_its_oxygens_on_Hf": 0.38}, "B": {"effective_coordination_number": 3.29, "oxygen_bond_angstrom": 1.422, "share_of_its_oxygens_on_Si": 0.29, "share_of_its_oxygens_on_Hf": 0.29}}, "Si_O_Si_bridges": 40, "oxygens_on_one_Si": 16, "O_O_bonds": 0}, "structure_from_the_learned_potentials": {"cell_angstrom": [10.5, 10.5, 29.0], "elements": "O O Si O Si Si Si O O O O Si O O O O O O O Si O Si O Si O Si Si O O Si O Si O O O O O Si O O Si O Si Si O O Si O O O O Si Si O O O Si O Si O O O O O O O O Si O Si Si O Hf O O Hf O Hf O O Hf O Hf O O O O O Hf Hf O O Hf O O O O Hf O O Hf O O O O O O O Hf Hf O O O O Hf O Hf O Hf Hf O O Hf Hf Hf O O Hf O O Hf O Hf O O O O Hf O Hf O O O O O O B O O Al O O Al Al O O O O Al Al O B O Al", "tags": "01110001101101101001010101101101101111000100010111111011000110001001110122111111122221211221121121211211112212212122222112221121222221112211212111111111111111111111", "positions_angstrom": [[1.367, 3.552, 9.105], [0.324, 5.094, 11.067], [6.983, 4.692, 9.638], [5.452, 4.175, 13.124], [2.68, 0.043, 7.31], [1.785, 3.06, 7.609], [7.221, 2.867, 5.994], [7.202, 2.151, 13.03], [9.029, 9.104, 10.858], [1.906, 1.447, 7.542], [6.542, 8.303, 10.994], [3.85, 8.241, 12.232], [5.672, 4.278, 8.697], [1.608, 7.381, 15.601], [4.609, 6.782, 12.08], [3.459, 10.0, 8.656], [2.99, 3.592, 14.125], [0.466, 3.497, 6.684], [2.461, 7.602, 8.636], [0.391, 1.432, 12.191], [6.526, 1.433, 5.593], [2.945, 7.455, 14.744], [8.234, 2.994, 7.346], [7.523, 9.568, 10.642], [9.153, 5.465, 6.616], [6.224, 6.9, 11.771], [7.812, 2.056, 11.439], [6.089, 9.77, 6.827], [9.372, 1.839, 11.755], [4.513, 9.93, 14.443], [8.081, 5.749, 8.935], [0.126, 9.102, 10.936], [1.317, 2.521, 11.458], [5.876, 3.805, 6.207], [2.826, 8.801, 18.326], [0.733, 7.686, 11.434], [6.524, 5.613, 10.881], [1.518, 3.978, 10.727], [10.291, 7.312, 7.929], [7.688, 7.738, 7.404], [4.943, 3.433, 7.518], [0.384, 10.397, 17.444], [8.811, 6.591, 7.737], [9.366, 3.856, 6.464], [3.839, 0.305, 6.162], [3.527, 8.656, 10.748], [5.399, 0.698, 6.559], [2.91, 4.536, 11.366], [9.22, 6.93, 12.666], [6.813, 7.047, 13.254], [2.627, 7.96, 13.22], [0.169, 6.333, 12.168], [8.193, 7.862, 13.54], [5.242, 8.067, 8.617], [7.503, 3.291, 10.429], [0.864, 5.751, 13.486], [3.756, 8.474, 9.188], [8.5, 3.417, 5.074], [6.584, 8.789, 7.994], [3.52, 0.674, 14.462], [1.892, 4.757, 15.972], [1.533, 9.385, 7.014], [3.312, 3.668, 7.307], [7.314, 9.8, 9.043], [7.162, 0.598, 11.134], [0.505, 9.265, 9.406], [5.182, 1.82, 7.749], [1.579, 9.895, 18.409], [7.864, 4.621, 14.181], [6.65, 3.534, 13.953], [1.046, 8.33, 8.192], [0.665, 10.391, 11.756], [8.384, 9.692, 22.391], [4.886, 0.627, 23.918], [5.29, 4.269, 20.322], [4.543, 0.093, 18.557], [0.669, 9.401, 19.725], [6.456, 2.403, 19.909], [6.423, 3.497, 18.201], [2.903, 3.367, 18.354], [9.436, 0.318, 19.155], [10.131, 5.56, 22.11], [1.379, 4.44, 22.395], [3.134, 0.304, 22.107], [3.132, 5.551, 22.1], [8.048, 7.028, 19.626], [10.134, 0.309, 22.099], [8.509, 1.859, 20.078], [10.0, 3.298, 19.717], [6.634, 7.027, 23.492], [1.382, 0.626, 23.92], [6.432, 2.793, 15.345], [7.06, 0.132, 16.844], [1.379, 3.068, 23.869], [9.557, 5.569, 15.649], [8.649, 1.294, 17.544], [4.878, 3.069, 23.873], [10.05, 1.641, 16.087], [3.131, 3.025, 21.913], [6.65, 0.403, 19.083], [6.762, 8.66, 19.447], [8.381, 5.879, 23.926], [4.194, 4.132, 16.175], [0.017, 3.281, 17.744], [1.282, 4.042, 20.344], [0.555, 1.546, 19.791], [10.132, 8.282, 21.912], [6.632, 8.281, 21.909], [6.676, 5.41, 19.232], [10.133, 7.03, 23.498], [4.883, 5.878, 23.914], [1.597, 6.88, 20.086], [10.134, 3.033, 21.912], [5.706, 9.164, 17.657], [3.134, 7.024, 23.488], [3.133, 8.277, 21.904], [10.134, 1.776, 23.493], [6.634, 0.308, 22.102], [6.634, 1.774, 23.497], [2.565, 2.389, 19.925], [8.519, 9.447, 20.32], [8.384, 0.626, 23.919], [1.383, 9.691, 22.391], [3.133, 1.774, 23.497], [10.227, 7.503, 19.868], [5.266, 6.925, 19.48], [8.382, 8.321, 23.865], [3.428, 7.644, 19.894], [4.882, 8.319, 23.862], [8.385, 3.068, 23.867], [4.882, 4.436, 22.394], [6.634, 5.556, 22.103], [8.383, 4.443, 22.397], [3.996, 8.602, 15.28], [1.613, 2.042, 16.095], [8.287, 4.412, 20.202], [1.385, 8.32, 23.864], [4.884, 9.69, 22.391], [2.576, 0.648, 18.712], [8.584, 7.175, 16.908], [1.385, 5.878, 23.921], [7.119, 5.992, 17.364], [6.628, 3.029, 21.916], [10.245, 7.089, 17.979], [4.748, 9.409, 12.906], [9.503, 3.257, 15.168], [3.223, 4.555, 15.299], [8.502, 7.963, 15.107], [8.504, 0.542, 15.232], [5.433, 3.077, 16.745], [6.046, 10.368, 14.902], [4.773, 9.326, 20.246], [7.442, 0.359, 13.866], [0.76, 5.899, 15.211], [8.193, 9.098, 17.772], [5.249, 1.306, 17.109], [4.563, 1.634, 19.964], [0.738, 1.498, 13.783], [2.338, 1.944, 14.493], [1.688, 3.462, 17.146], [3.531, 5.867, 14.494], [8.949, 4.472, 15.006], [7.953, 9.411, 13.051], [3.787, 4.727, 12.895]]}, "structure_after_r2SCAN": {"cell_angstrom": [10.5, 10.5, 29.0], "elements": "O O Si O Si Si Si O O O O Si O O O O O O O Si O Si O Si O Si Si O O Si O Si O O O O O Si O O Si O Si Si O O Si O O O O Si Si O O O Si O Si O O O O O O O O Si O Si Si O Hf O O Hf O Hf O O Hf O Hf O O O O O Hf Hf O O Hf O O O O Hf O O Hf O O O O O O O Hf Hf O O O O Hf O Hf O Hf Hf O O Hf Hf Hf O O Hf O O Hf O Hf O O O O Hf O Hf O O O O O O B O O Al O O Al Al O O O O Al Al O B O Al", "tags": "01110001101101101001010101101101101111000100010111111011000110001001110122111111122221211221121121211211112212212122222112221121222221112211212111111111111111111111", "positions_angstrom": [[1.367, 3.552, 9.105], [0.192, 5.074, 11.045], [6.966, 4.71, 9.646], [5.286, 4.139, 13.11], [2.68, 0.043, 7.31], [1.785, 3.06, 7.609], [7.221, 2.867, 5.994], [7.044, 2.135, 13.041], [8.965, 9.104, 10.854], [1.906, 1.447, 7.542], [6.464, 8.32, 11.002], [3.746, 8.226, 12.222], [5.672, 4.278, 8.697], [1.42, 7.368, 15.555], [4.519, 6.785, 12.063], [3.459, 10.0, 8.656], [2.815, 3.546, 14.175], [0.466, 3.497, 6.684], [2.461, 7.602, 8.636], [0.277, 1.415, 12.194], [6.526, 1.433, 5.593], [2.772, 7.42, 14.716], [8.234, 2.994, 7.346], [7.458, 9.574, 10.649], [9.153, 5.465, 6.616], [6.13, 6.911, 11.766], [7.705, 2.054, 11.46], [6.089, 9.77, 6.827], [9.246, 1.812, 11.813], [4.327, 9.9, 14.463], [8.081, 5.749, 8.935], [0.06, 9.094, 10.919], [1.175, 2.506, 11.428], [5.876, 3.805, 6.207], [2.494, 8.815, 18.352], [0.625, 7.657, 11.413], [6.483, 5.635, 10.877], [1.404, 3.968, 10.727], [10.291, 7.312, 7.929], [7.688, 7.738, 7.404], [4.943, 3.433, 7.518], [0.086, 10.414, 17.476], [8.811, 6.591, 7.737], [9.366, 3.856, 6.464], [3.839, 0.305, 6.162], [3.478, 8.674, 10.738], [5.399, 0.698, 6.559], [2.764, 4.538, 11.414], [9.096, 6.952, 12.66], [6.694, 7.059, 13.259], [2.503, 7.923, 13.184], [0.031, 6.319, 12.144], [8.07, 7.881, 13.533], [5.242, 8.067, 8.617], [7.459, 3.308, 10.458], [0.683, 5.72, 13.476], [3.756, 8.474, 9.188], [8.5, 3.417, 5.074], [6.584, 8.789, 7.994], [3.312, 0.624, 14.533], [1.666, 4.749, 15.972], [1.533, 9.385, 7.014], [3.312, 3.668, 7.307], [7.314, 9.8, 9.043], [7.056, 0.603, 11.128], [0.505, 9.265, 9.406], [5.182, 1.82, 7.749], [1.273, 9.922, 18.451], [7.69, 4.604, 14.165], [6.48, 3.515, 13.954], [1.046, 8.33, 8.192], [0.573, 10.379, 11.758], [8.04, 9.734, 22.417], [4.542, 0.669, 23.944], [4.974, 4.308, 20.338], [4.247, 0.15, 18.578], [0.353, 9.452, 19.77], [6.146, 2.444, 19.938], [6.152, 3.526, 18.229], [2.588, 3.412, 18.391], [9.132, 0.362, 19.211], [9.788, 5.602, 22.136], [1.036, 4.483, 22.421], [2.79, 0.346, 22.132], [2.789, 5.593, 22.126], [7.714, 7.055, 19.706], [9.79, 0.351, 22.124], [8.199, 1.901, 20.109], [9.679, 3.346, 19.735], [6.29, 7.069, 23.518], [1.038, 0.668, 23.945], [6.237, 2.81, 15.361], [6.793, 0.152, 16.874], [1.036, 3.11, 23.895], [9.35, 5.573, 15.659], [8.365, 1.31, 17.58], [4.535, 3.111, 23.899], [9.799, 1.637, 16.142], [2.788, 3.067, 21.939], [6.347, 0.433, 19.111], [6.432, 8.684, 19.471], [8.037, 5.922, 23.951], [3.978, 4.157, 16.225], [-0.266, 3.302, 17.77], [0.946, 4.086, 20.373], [0.24, 1.601, 19.823], [9.789, 8.325, 21.938], [6.289, 8.323, 21.934], [6.36, 5.456, 19.248], [9.79, 7.072, 23.523], [4.54, 5.92, 23.94], [1.257, 6.942, 20.155], [9.79, 3.075, 21.937], [5.384, 9.207, 17.696], [2.79, 7.066, 23.514], [2.79, 8.319, 21.93], [9.791, 1.818, 23.519], [6.291, 0.35, 22.127], [6.29, 1.816, 23.522], [2.255, 2.434, 19.948], [8.204, 9.477, 20.342], [8.041, 0.668, 23.945], [1.039, 9.733, 22.416], [2.79, 1.816, 23.523], [9.883, 7.54, 19.916], [4.948, 6.969, 19.511], [8.039, 8.363, 23.891], [3.1, 7.668, 19.913], [4.539, 8.361, 23.888], [8.041, 3.11, 23.893], [4.539, 4.478, 22.42], [6.29, 5.598, 22.129], [8.04, 4.485, 22.423], [3.833, 8.548, 15.271], [1.377, 2.038, 16.142], [7.96, 4.453, 20.227], [1.042, 8.362, 23.889], [4.541, 9.732, 22.416], [2.266, 0.677, 18.754], [8.328, 7.19, 16.899], [1.042, 5.921, 23.946], [6.844, 6.053, 17.386], [6.284, 3.071, 21.942], [9.944, 7.11, 18.032], [4.591, 9.419, 12.923], [9.322, 3.254, 15.175], [3.009, 4.528, 15.326], [8.355, 7.99, 15.104], [8.282, 0.555, 15.267], [5.22, 3.098, 16.748], [5.856, 10.352, 14.921], [4.427, 9.365, 20.27], [7.262, 0.348, 13.882], [0.549, 5.894, 15.193], [7.872, 9.09, 17.785], [4.984, 1.342, 17.119], [4.257, 1.671, 20.0], [0.602, 1.492, 13.779], [2.147, 1.912, 14.557], [1.395, 3.48, 17.163], [3.342, 5.83, 14.486], [8.767, 4.466, 15.004], [7.828, 9.433, 13.053], [3.621, 4.677, 12.941]]}, "run_times": ["melt and quench of 2 cells with the learned potential PET-MAD, 64 runs (164 atoms): 2,180 to 7,327 s each on 4 vCPUs (AMD EPYC, Intel Xeon).", "r²SCAN relaxation, 128 runs (164 atoms): 112 to 1,046 s each on 16 vCPUs (AMD EPYC, Intel Xeon).", "HSE06 single point, 4 runs (164 atoms): 366 to 703 s each on 16 vCPUs (AMD EPYC)."]}